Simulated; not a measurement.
{"formula": "Cs4RbK3Br8", "space_group": "R-3m", "property": "refractive index and optical absorption", "method": {"name": "r²SCAN+rVV10 by independent particles, moved to HSE06's gap, without excitons, local fields, phonons or spin–orbit coupling", "program": "dft", "known_error": "In our tests on 54 crystals with direct gaps over 1.2 eV, it missed the refractive index measured below the gap by 3% on average, while Abbe numbers were about a quarter too high, and absorption near the edge was often only half the measured."}, "notes": ["The onsets rest on HSE06's gap, which is too narrow in such halides, and leave out excitons, which lower a real edge and so take back part of that error. In our tests on five, that gap lay from 1.5 eV under the measured edge of absorption to 0.3 above it.", "The remaining notes are on the crystal's structure and ground state.", "The gap of a halide in r²SCAN+rVV10 is typically 25 to 35% too narrow, by our tests."], "caution": "Some of these results are doubtful; see the notes after them.", "values": {"refractive_index_at_long_wavelengths": 1.62, "electronic_permittivity": 2.63, "refractive_index_at_589_nm": 1.64, "refractive_index_at_589_nm_by_polarisation": {"across c": 1.64, "along c": 1.65}, "birefringence_at_long_wavelengths": 0.004, "birefringence_at_589_nm": 0.004, "abbe_number": 38, "onset_of_direct_absorption_at_1_per_μm_eV": 5.55, "onset_above_band_gap_eV": 0.02, "onset_of_direct_absorption_at_10_per_μm_eV": 6.3, "direct_absorption_at_589_nm_per_μm": 0, "efficiency_of_an_ideal_solar_cell_0.5_μm_thick_by_direct_absorption_percent": 0.0}, "structure": {"cell": {"a": 9.718, "c": 24.268}, "sites": [["Cs", "3a", 0, 0, 0], ["Cs", "9e", 0.5, 0, 0], ["Rb", "3b", 0, 0, 0.5], ["K", "9d", 0.5, 0, 0.5], ["Br", "6c", 0, 0, 0.2408], ["Br", "18h", 0.1637, 0.8363, 0.0915]], "relaxed_in": "r²SCAN+rVV10", "starting_structure": "a calculated one from the Alexandria database"}, "ground_state": {"method": "r²SCAN+rVV10", "program": "dft", "energy_above_hull_meV_per_atom": 31, "magnetic_order": "none"}, "notes_on_the_results": {"notes": ["Every transition is moved up by 0.68 eV, which makes the least direct gap 5.53 eV, as in HSE06. That is also its band gap. The calculated cell is nearly 4 copies of a smaller one, whose bands it folds together, so the least direct gap here may be an indirect gap of that smaller cell.", "The transition across r²SCAN+rVV10's least direct gap, at Γ in this cell's folded zone, is allowed: its Kane energy 2|p|²/m is 6.39 eV, as a mean over polarisations (6.1 across c and 6.9 along c). That is summed over the 3 transitions within about 0.03 eV of the lowest.", "The polarisations' onsets lie close together: their spread, from where one reaches 1 per μm to where all do, is 0.02 eV.", "Up to 13 eV, the mean ε₂, smoothed by 0.1 eV, has peaks of 3.5 at 8.2 eV, 4.4 at 9.8 eV and 3.1 at 10.6 eV.", "Spin–orbit coupling, which is left out, narrows the band gap by 0.17 eV, and may move the onsets by as much."]}, "run_times": {"this_property": ["HSE06 single point (16 atoms, 2×2×2 k-mesh): 5 s on 16 vCPUs (AMD EPYC).", "r²SCAN+rVV10 single point with independent-particle optics (16 atoms, 3×3×3 k-mesh, 174 bands, k·p interpolation between the k-points): 90 s on 4 vCPUs (Intel Xeon).", "r²SCAN+rVV10 single point with independent-particle optics (16 atoms, 3×3×3 k-mesh, 1 k-point for the optics, 58 empty bands): 54 s on 4 vCPUs (Intel Xeon).", "Together these used 11 vCPU-minutes."]}}